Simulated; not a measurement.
{"film": "amorphous In–Ga–Zn oxide (In:Ga:Zn = 3:1:2)", "defect": "an added H₂ molecule", "series": "H₂ molecules in amorphous In–Ga–Zn oxide (In:Ga:Zn = 3:1:2), from site to site", "method": "Plane-wave PAW DFT in our DFT code, at the one k-point (¼, ¼, ¼) and at the film's own fixed lattice. r²SCAN found the structures, with the middle of a smooth cutoff at 330 eV in the searches and then at 540 eV. HSE06, DD-PBE0 and HISS are single points at those structures, at 510 eV. DD-PBE0 has 1/ε∞ = 0.26 of exact exchange, by the film's calculated ε∞, and HISS is a double range-separated hybrid. An even number of electrons was relaxed without spin, and then tested for a lower magnetic state in r²SCAN, but in the hybrids only at saddles with a narrow gap. \"HSE06, relaxed\" is no single point, but has each structure converged again in HSE06. At each charge DFT relaxed starting structures about the site, and for a full shell that stayed there a learned potential proposed more. The lowest form at the site was taken, which needn't be the lowest in the cell. Where hops were searched, it then settled, step by step, into any lower minimum that it reaches with its electrons kept, either over less than 0.2 eV or, if that minimum is no hop away, by a way no higher than its lowest hop. Values are for the settled form unless they say otherwise. Only intact H₂ was searched, and a split pair may lie lower. Its turning is treated as a harmonic vibration, which is crude in a wide void. A formation energy has the Fermi level at the conduction edge, counts O from ½O₂ and H from ½H₂ at rest, and has Kumagai and Oba's correction for a charge's images. A level (q/q′) is the Fermi level at which those charges tie. Levels are counted from the same method's conduction edge in the perfect cell, with its atoms at rest, so a negative one is in the gap and a positive one in the band. That edge is at Γ, from a 2×2×2 mesh. Electrons that spread over more than a quarter of the atoms are the band's, and give no value. Atoms' shares and charges, lengths and harmonic wavenumbers are r²SCAN's. A free energy adds the ideal gas and three modes for each atom that comes or goes, and no other change in the film's vibrations or edges. To see whether the glass itself had relaxed, each full shell's form was undone, with any missing O put back in the best of up to 25 holes. A form one hop away wasn't, and may include such a gain. It's the end of one of the lowest few hops, and others may end lower. In, Ga and Zn count as bonded to O within 2.65, 2.35 and 2.5 Å, and to H within 2.45, 2.2 and 2.25. A bond to O is broken or made if it passes that by 0.15 Å on both sides. Coordinates are in Å from the O, the vacant site, the H or the middle of two H.", "film's_making": "The film is modelled by 7 cubic, periodic and stoichiometric cells of 168 atoms, with no surface and no hydrogen of their own. A learned potential cooled each from a melt, at 10 K/ps from 1,900 to 700 K, at no pressure. 1 more of this film's cells was dropped for beginning to crystallise. r²SCAN relaxed the cells to zero pressure, though a cube keeps a shear stress of about 1 GPa, and aged them: it put a vacancy (neutral, and +2) or a proton at each O, or a hydride beside each metal atom, relaxed, undid that and relaxed again, and kept any form that was over 0.04 eV lower with no O–O or metal–metal bond. A wider search can still find lower ones. A sputtered or ALD film isn't made so, and its structure may differ.", "known_errors": "At 34 sites r²SCAN's search was repeated with twice the effort and another seed. Of their 60 forms, 49 kept their energy within 0.05 eV. Seven came out lower, by up to 0.4 eV (about 30% of r²SCAN's gap), and four higher, by up to 0.75. Forms in five compositions were relaxed again in cells eight times as large, in r²SCAN at the lower cutoff and with no new search. Some bare vacancies then gave their electrons to the band, and fell by 0.4 to 1.5 eV (30% of r²SCAN's gap or more), so the small cell can hold forms that a film wouldn't. They were all three neutral ones whose filled level lay within 0.3 eV of the conduction edge, three of 13 from there to 0.7, and seven of nine at +1 within 0.6, but none of 13 deeper forms. With electrons kept at the defect, 39 levels moved by 0.05 eV (root mean square; 4% of that gap), and 81 formation energies by 0.06, but 20 others, in which more than five atoms move over 0.5 Å, by 0.18 (15%). At the same structures, 16 r²SCAN levels differed in VASP by 0.04 eV, and 40 formation energies by 0.07 (root mean squares; 3 and 5% of the gap). From each method's conduction edge, 29 levels lay on average 0.57 eV higher in r²SCAN than in the RPA with G₀W₀'s edge, and 0.40 higher in HSE06 (19 and 14% of G₀W₀'s gap). DD-PBE0's and HISS's differed from the RPA's by 2 and 5% of it (root mean squares), though their gaps are 17% wider.", "lab_check": "We found no measured energy of H₂ in such a film, so that is unchecked. In crystalline ZnO, r²SCAN's harmonic H–H stretch was 1.4% under the one that measured lines imply.", "cell": {"atoms": "In36 Ga12 Zn24 O96", "side_Å": 12.97, "film's_density_g/cm³": 6.19}, "site": "cell 1, site 106, an O that was chosen beside its cell's widest void", "cell's_gap_eV": {"r²SCAN": 0.98, "HSE06": 2.08, "DD-PBE0": 2.86, "HISS": 2.97, "HSE06, relaxed": 2.13}, "charges": [{"charge": "0", "starting_structures": "33, of which 2 went to another place or bonding", "hydrogen_is": "H₂", "hydrogen": [{"nearest_O_Å": 2.27, "other_H_Å": 0.748, "Bader_charge_e": 0.01}, {"nearest_O_Å": 2.386, "other_H_Å": 0.748, "Bader_charge_e": -0.03}], "from_the_chosen_site_Å": 2.46, "film's_change": {"furthest_move": "O by 0.06 Å"}, "atoms_within_3.5_Å_xyz": "H -0.11 0.18 0.31; H 0.11 -0.18 -0.31; O 0.00 -0.50 2.47; O 1.38 0.67 -2.15; In 2.39 1.15 -0.42; O -1.75 1.16 -1.77; Ga 1.50 -1.47 1.93; O 1.13 -2.57 0.52; O -2.83 -0.46 0.45; O 2.66 -0.13 1.35; O 0.90 2.92 -0.39; In -1.86 -1.39 2.04; O -1.48 2.44 1.25; In -0.06 2.35 -2.15; O -0.23 -2.25 -2.25; In -1.65 -0.68 -2.67; In -2.92 1.60 0.03", "H's_wavenumbers_cm⁻¹": [4300, 646, 503, 427, 391, 170], "formation_energy_eV": {"r²SCAN": 0.15, "HSE06": 0.26, "DD-PBE0": 0.25, "HISS": 0.19, "HSE06, relaxed": 0.26}, "a_lower_form_one_hop_away": {"hop": "from H₂ to one H on metal and a hydroxyl", "barrier_in_r²SCAN_eV": 0.4, "formation_energy_eV": {"r²SCAN": 0.01, "HSE06": 0.02, "DD-PBE0": 0.0, "HISS": -0.05, "HSE06, relaxed": 0.01}}, "to_add_for_a_free_energy_eV": {"for its H, against 0.05 bar of H₂": {"100 °C": 0.59, "250 °C": 0.8, "400 °C": 1.0}}}], "note_on_the_runs": "A run of rough relaxations has up to four, with the time of all and the steps of the longest.", "run_times": ["rough r²SCAN relaxations of a search, in our DFT code, 10 runs (168 to 170 atoms): 48 to 506 s each on 8 vCPUs (AMD EPYC).", "relaxations with a learned potential, and not DFT (170 atoms): 7 s on one shared H100.", "r²SCAN relaxation and single point, in our DFT code (170 atoms): 312 s on 8 vCPUs (AMD EPYC).", "single points in HSE06, DD-PBE0, HISS, with the search for lower states, in our DFT code, 2 runs (168 to 170 atoms): 37 to 42 s each on one H200.", "HSE06 relaxation and single point, in our DFT code (170 atoms): 27 s on one H100.", "r²SCAN force constants by finite differences, in our DFT code (170 atoms): 446 s on 8 vCPUs (AMD EPYC).", "the molecule H₂ in each method, in our DFT code (2 atoms): 46 s on one H200.", "rough r²SCAN relaxations of a search, in our DFT code (168 atoms): 13 s on one H200.", "r²SCAN relaxation and single point, in our DFT code (168 atoms): 13 s on one H200.", "HSE06 relaxation and single point, in our DFT code (168 atoms): 23 s on one H200.", "single points in r²SCAN, HSE06, DD-PBE0, HISS, with the search for lower states, in our DFT code (168 atoms): 118 s on one H200.", "single points in HSE06, with the search for lower states, in our DFT code (168 atoms): 37 s on one H200."]}